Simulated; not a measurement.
{"property": "capture of carriers at a defect's level", "host": "rock-salt MgO", "formula": "MgO", "space_group": "Fm-3m", "defect": "Co on a site of Mg", "symbol": "Co_Mg", "level": "(+2/+1)", "series": ["Capture at the levels of Co_Mg in rock-salt MgO", "Capture at the (+2/+1) level of Co_Mg in rock-salt MgO, alone and with a neighbouring defect", "Capture at the (+2/+1) level of defects on a site of Mg in rock-salt MgO", "Capture at the (+2/+1) level of Co on a cation's site, in several hosts"], "method": "Every value is calculated by DFT, and not measured, in our plane-wave PAW DFT code. Each is under its method's name: the screened hybrid HSE06; DD-r²SCAN, which is r²SCAN with a share of 1/ε∞ = 0.333 of unscreened exact exchange; the middle-range hybrid HISS; or plain r²SCAN, whose gap is too narrow. The cell has 160 sites, on r²SCAN's lattice, with one mean-value k-point and smooth cutoffs centred on 510 eV (HSE06 and HISS) and 540 eV (DD-r²SCAN and r²SCAN). Each charge's start came from a search of many sites, shapes and spins in r²SCAN and HSE06. HSE06 relaxed those starts. To find two states that a downhill path joins, one charge's structure is then given the other charge and relaxed. Each method relaxed both states at those spins, and followed each along the line through the minima, with closed shells kept unpolarised. Lower electronic states were searched for at both minima's structures, and not at the other points. The points take a looser SCF tolerance than the default, which moved a test's energy by under 0.2 meV. Where the carrier leaves its orbital on the defect, the difference of the two curves is extended as a straight line. Levels have Kumagai and Oba's correction (Phys. Rev. B 89, 195205), and count from that method's own band edges. The ions beyond the cell are added, as a second vibration that a point charge displaces, to the relaxation energies, Huang–Rhys factors, light, barriers and cross-sections. Cross-sections follow Alkauskas, Yan and Van de Walle (Phys. Rev. B 90, 075202), on each method's anharmonic curves. All take HSE06's electron–phonon coupling with the bands within 26 meV of the edge, uncorrected for the cell's charge, and a point charge's Sommerfeld factor at HSE06's harmonic mean mass. That analysis is by our own code. There is no spin–orbit coupling, dispersion term, vibrational entropy or narrowing of the gap by vibrations.", "lab_check": {"result": "This kind missed most of the marks that were set before it was compared with measurements. Only its levels passed. The figures are HSE06's, mostly for Si, Ge and GaN, and no gate oxide or silicon nitride was checked.", "levels": "Passed in HSE06 and DD-r²SCAN, and missed in the other two. 55 of 57 were found, and missed by 0.13 eV on average (10% of the gap), and by up to 0.67. DD-r²SCAN's missed by 0.13, HISS's by 0.18 and r²SCAN's by 0.28. Differences within a host missed by 0.14 eV, which is 90% of their mean size, though those over 0.2 eV had the right sign in 93% of pairs. The only three in oxides (Ga₂O₃ and ZnO) were all about 0.4 eV too shallow (34 to 71% of their depth). HSE06's gaps of GaN and AlN are 8% too narrow, and the other hybrids' 5 to 16% too wide. Oxides' gaps may be further off.", "relaxation_energies": "Missed. 20 were too large by 0.17 eV on average (53% of the measured mean), as an offset and not a factor, and the other hybrids' were larger still. In GaN about 0.07 eV of that comes from how the measured ones are defined. Changes within a host were good to 28%, and those over 0.1 eV had the right sign in 96% of pairs. Ten phonon energies were 37% too low, largely as they leave out the ions beyond the cell.", "light": "Missed. All 16 energies were too low, by 0.45 eV on average (17%; DD-r²SCAN's missed by 12% and HISS's by 11%) and by up to 1.3 in ZnO, though changes over 0.2 eV within a host all had the right sign. Ten widths in GaN were within 11% on average, but their order was unreliable.", "cross_sections": "Missed badly. 30 of 44 got a value. The 16 that release under three times their relaxation energy were off by a median factor of 10, and by up to 10⁵. The other 14 were off by a median factor of about 6,000, and by up to 10¹⁰ or more, nearly all too low, as were all 7 at attractive centres.", "barriers": "Missed. The cross-sections' own had a value for only 11, which missed by 0.02 eV on average, or as much as their size. Of the 16 classical barriers on the curves, 8 were under 0.1 eV, and the rest were 0.12 to 2.3 eV. So a high barrier or a small cross-section here doesn't show that the real capture is slow."}, "known_error": "A random sample, of 69 levels of 25 defects, was repeated in HSE06 in a cell about twice as large, at one k-point. In gaps over 2 eV the levels moved by 0.3% of the gap on average, the relaxation energies by 1.5% of their mean and the barriers by 5% of theirs. In narrower gaps those were 1.3%, 7% and 27%, the last mostly in a few cases. Cross-sections typically moved under twofold, but at worst by over 10⁵ (in Ge). By the later, fuller set of those repeats, about one in nine distances between the minima, and one in seven Huang–Rhys factors, moved by 10% or more. Searching 26 crossings in all coordinates changed their barriers by about 20% of their mean, and lowered 5 by over 0.1 eV. In a small cell, VASP's HSE06 repeated 172 sums of the two relaxation energies to 0.3% of their mean in the wider gaps, and to 0.5% in the narrower. In one more it ended in another electronic state, and was 55% higher. A barrier that rests on an extended curve is rough. Searching 47 defects again, with three times the random moves, found a state that was over 0.1 eV lower at 5 of their 154 stable charges (3%), all in oxides.", "definitions": "Q is the mass-weighted distance along the straight line from the higher charge's minimum (x = 0) to the lower's (x = 1). A charge's relaxation energy is its energy at the other's structure above its own minimum. Its phonon energy is from the cell's curvature along Q about that minimum, and its Huang–Rhys factor counts the phonons in its relaxation. A barrier on the curves is the least classical energy at which the two states meet, with the carrier at its band's edge. Tunnelling or a crossing off the line can make a real activation energy far lower, and a repulsive centre's field adds to it. Marcus's is (released − λ)²/4λ, for the mean relaxation energy λ, where the two are within twofold. A capture is inverted if it releases more than the final charge's relaxation energy. Light's energies are vertical ones, between the level and that band's edge. They're given where they lie in the gap and both charges keep the carrier on the defect, and don't show that it glows. A width is at half height, for a Gaussian. It takes one vibration along the line for all those in the cell, and so is narrower than they would give wherever soft and stiff ones both take part. A cross-section is for direct capture by many phonons alone, into one final structure, and is the coefficient over √(3kT/m), with the density-of-states mass. It leaves out capture through excited or hydrogen-like states, other vibrations, Auger capture and light, so a real one can be far larger. The carrier is taken to be in its band, though many oxides trap holes by themselves. A host's atom between the sites, with an empty site beside it, has sometimes just swung aside by about 1 Å, with its bonds whole. A small v is a vacancy.", "notes_with_values_in_HSE06_unless_they_name_another_method": ["Some of these results are doubtful; see the notes after them."], "band_gap_eV": {"HSE06": 6.54, "DD-r²SCAN": 8.62, "HISS": 7.81, "r²SCAN": 5.69}, "level_above_valence_band_eV": {"HSE06": 0.44, "DD-r²SCAN": 1.17, "HISS": 0.66, "r²SCAN": 0.09}, "distance_between_the_minima_u½Å": {"HSE06": 0.97, "DD-r²SCAN": 0.98, "HISS": 1.0, "r²SCAN": 0.9}, "longest_move_of_an_atom_Å": {"HSE06": 0.06, "DD-r²SCAN": 0.06, "HISS": 0.07, "r²SCAN": 0.06}, "part_of_each_relaxation_energy_from_ions_beyond_the_cell_eV": 0.42, "states": [{"charge": 2, "net_spin_μB": 1, "structure_in_HSE06": "One Co lies on a 6-fold site of Mg, with 6 O at 1.91 Å.", "relaxation_energy_eV": {"HSE06": 0.92, "DD-r²SCAN": 0.91, "HISS": 0.98, "r²SCAN": 0.84}, "phonon_energy_meV": {"HSE06": 68, "DD-r²SCAN": 67, "HISS": 70, "r²SCAN": 67}, "Huang_Rhys_factor": {"HSE06": 12.0, "DD-r²SCAN": 12.0, "HISS": 13.0, "r²SCAN": 11.0}}, {"charge": 1, "net_spin_μB": 0, "structure_in_HSE06": "One Co lies on a 6-fold site of Mg, with 6 O at 1.98 Å.", "relaxation_energy_eV": {"HSE06": 0.96, "DD-r²SCAN": 0.98, "HISS": 1.03, "r²SCAN": 0.89}, "phonon_energy_meV": {"HSE06": 69, "DD-r²SCAN": 70, "HISS": 71, "r²SCAN": 69}, "Huang_Rhys_factor": {"HSE06": 13.0, "DD-r²SCAN": 13.0, "HISS": 13.0, "r²SCAN": 12.0}}], "electron_capture": {"reaction": "Co_Mg(+2) + e⁻ → Co_Mg(+1)", "centre": "attractive", "energy_released_eV": {"HSE06": 6.1, "DD-r²SCAN": 7.46, "HISS": 7.16, "r²SCAN": 5.61}, "barrier_on_the_curves_eV": {"HSE06": "over 2.5", "DD-r²SCAN": "over 2.5", "HISS": "over 2.5", "r²SCAN": "over 2.5"}, "Marcus's_barrier_eV": {"HSE06": "over 2.5", "DD-r²SCAN": "over 2.5", "HISS": "over 2.5", "r²SCAN": "over 2.5"}, "emitted_light_eV": {"HSE06": 5.14, "DD-r²SCAN": 6.47, "HISS": 6.12, "r²SCAN": 4.71}, "its_width_at_0_K_eV": {"HSE06": 0.65, "DD-r²SCAN": 0.66, "HISS": 0.68, "r²SCAN": 0.63}, "absorbed_light_that_frees_the_carrier_eV": {"DD-r²SCAN": 8.37}, "doubts_on_the_cross_section": "In HSE06 the capture releases over three times its relaxation energy, where one vibration gives far too little, and other routes usually take over. The coupling along the line is very weak, as it is where symmetry forbids it, so other vibrations, or a band just past the edge, may carry the capture. An attractive centre often captures much faster through its hydrogen-like states.", "direct_multiphonon_cross_section_at_300_K_cm²": {"HSE06": "under 1e-24", "DD-r²SCAN": "under 1e-24", "HISS": "under 1e-24", "r²SCAN": "under 1e-24"}, "in_HSE06": {"coupling_eV_per_u½Å": 0.0006, "coupling_taken_at": "Co_Mg(+2)", "Sommerfeld_factor_at_300_K": 20.0}}, "hole_capture": {"reaction": "Co_Mg(+1) + h⁺ → Co_Mg(+2)", "centre": "repulsive", "energy_released_eV": {"HSE06": 0.44, "DD-r²SCAN": 1.17, "HISS": 0.66, "r²SCAN": 0.09}, "barrier_on_the_curves_eV": {"HSE06": 0.06, "DD-r²SCAN": 0.02, "HISS": 0.03}, "Marcus's_barrier_eV": {"HSE06": 0.07, "DD-r²SCAN": 0.01, "HISS": 0.03, "r²SCAN": 0.17}, "emitted_light_eV": {"DD-r²SCAN": 0.25}, "absorbed_light_that_frees_the_carrier_eV": {"HSE06": 1.4, "DD-r²SCAN": 2.15, "HISS": 1.69, "r²SCAN": 0.98}, "doubts_on_the_cross_section": "The coupling along the line is very weak, as it is where symmetry forbids it, so other vibrations, or a band just past the edge, may carry the capture.", "direct_multiphonon_cross_section_at_300_K_cm²": {"HSE06": 6.4e-24, "DD-r²SCAN": 3.6e-23, "HISS": 2e-23, "r²SCAN": "under 1e-24"}, "its_range_among_the_hybrids_in_decades": 0.8, "in_HSE06": {"coupling_eV_per_u½Å": 0.0001, "coupling_taken_at": "Co_Mg(+2)", "Sommerfeld_factor_at_300_K": 0.0013, "coefficient_at_300_K_cm³_per_s": 5e-17, "cross_section_cm²": {"150 K": "under 1e-24", "450 K": 1.8e-23}, "its_activation_energy_near_300_K_eV": 0.07}}, "agreement_between_methods": {"the_level_lies": {"in the gap's lower half": "HSE06, DD-r²SCAN, HISS and r²SCAN"}, "the_lower_barrier_on_the_curves_is": {"the hole's": "HSE06, DD-r²SCAN, HISS and r²SCAN"}, "the_electron's_capture_is": {"inverted": "HSE06, DD-r²SCAN, HISS and r²SCAN"}, "the_hole's_capture_is": {"not inverted": "HSE06, HISS and r²SCAN", "inverted": "DD-r²SCAN"}, "range_of_λ_among_the_hybrids_as_percent_of_its_mean": 7}, "atoms_in_HSE06": {"orbital_that_takes_the_carrier": "By Löwdin's projections at x = 0.5 and one k-point, which can make like atoms differ, it has 86% on Co1 (mostly d), and 0% on the half of the atoms that is furthest from the defect.", "bonds_and_near_distances_that_change_most_Å_from_+2_to_+1": ["Mg4–O2 2.370 → 2.262", "O5–Mg6 2.370 → 2.263", "Mg2–O3 2.369 → 2.262", "O1–Mg3 2.370 → 2.263", "Mg5–O6 2.370 → 2.264", "Mg1–O4 2.369 → 2.264"], "columns": "atom | place at x = 0, in Å from the defect's middle | move to x = 1, in Å | moments at x = 0 and 1, in μB | Bader charges likewise", "nearest_atoms": ["Co1 | 0.00 0.00 0.00 | 0.00 0.00 0.00 | 1.13 0.00 | 1.70 1.49", "O1 | 1.91 0.00 0.00 | 0.06 0.00 0.00 | -0.02 0.00 | -1.47 -1.56", "O2 | -1.91 0.00 0.00 | -0.06 0.00 0.00 | -0.02 0.00 | -1.47 -1.56", "O3 | 0.00 0.00 1.91 | 0.00 0.00 0.06 | -0.02 0.00 | -1.47 -1.57", "O4 | 0.00 0.00 -1.91 | 0.00 0.00 -0.06 | -0.02 0.00 | -1.47 -1.56", "O5 | 0.00 -1.91 0.00 | 0.00 -0.06 0.00 | -0.02 0.00 | -1.47 -1.56", "O6 | 0.00 1.91 0.00 | 0.00 0.06 0.00 | -0.02 0.00 | -1.47 -1.56", "Mg1 | 0.00 0.00 -4.28 | 0.00 0.00 0.04 | 0.00 0.00 | 1.74 1.74", "Mg2 | 0.00 0.00 4.28 | 0.00 0.00 -0.04 | 0.00 0.00 | 1.74 1.74", "Mg3 | 4.28 0.00 0.00 | -0.04 0.00 0.00 | 0.00 0.00 | 1.74 1.74", "Mg4 | -4.28 0.00 0.00 | 0.04 0.00 0.00 | 0.00 0.00 | 1.74 1.74", "Mg5 | 0.00 4.28 0.00 | 0.00 -0.04 0.00 | 0.00 0.00 | 1.74 1.74", "Mg6 | 0.00 -4.28 0.00 | 0.00 0.04 0.00 | 0.00 0.00 | 1.74 1.74"]}, "curves_in_HSE06": {"columns": "x | Q in u½Å | the cell's energy in eV above its own minimum, of Co_Mg(+2) | of Co_Mg(+1). Brackets mark a point that the curve leaves out, as one charge's electrons are changing their state there or before it, and a dash one that wasn't obtained.", "points": ["-2.14 | -2.07 | 2.612 | 5.587", "-1.59 | -1.54 | 1.410 | 3.750", "-1.06 | -1.02 | 0.608 | 2.335", "-0.52 | -0.51 | 0.145 | 1.264", "0.00 | 0.00 | 0.000 | 0.540", "0.25 | 0.24 | 0.032 | 0.303", "0.50 | 0.48 | 0.127 | 0.134", "0.75 | 0.72 | 0.282 | 0.033", "1.00 | 0.97 | 0.496 | 0.000", "1.51 | 1.46 | 1.094 | 0.139", "2.06 | 1.99 | (1.704) | 0.600", "2.62 | 2.53 | – | 1.402", "3.20 | 3.09 | – | 2.605"]}, "host_crystal": {"primitive_cell_Å": ["2.1019 -2.1019 0.0000", "-2.1019 0.0000 -2.1019", "2.1019 2.1019 0.0000"], "supercell_matrix": [[1, 4, 5], [-1, -2, 3], [3, -2, -1]], "nearest_image_Å": 12.6, "means_over_directions_in_r²SCAN": {"optical_permittivity": 3.01, "static_permittivity": 9.8, "mean_longitudinal_optical_phonon_meV": 89}, "masses_of_one_band_and_valley_in_HSE06": {"electron": {"density_of_states": 0.36, "harmonic_mean": 0.36}, "hole": {"density_of_states": 2.3, "harmonic_mean": 0.86}}}, "notes_on_the_results": {"notes_with_values_in_HSE06_unless_they_name_another_method": ["In the search for starts Co_Mg(+1) had another spin within 0.1 eV, so its spin is undecided.", "At its own structure Co_Mg(+1) has a lower electronic state than the one whose values are given: by 0.28 eV in DD-r²SCAN (net spin 4 μB) and 0.05 eV in r²SCAN (net spin 0 μB).", "At the other charge's structure Co_Mg(+1) has a lower electronic state than the one whose values are given: by 0.10 eV in DD-r²SCAN (net spin 0 μB)."]}, "run_times": ["HSE06 relaxation and search for lower electronic states in our DFT code, 3 runs (160 atoms): 49 to 102 s each on one H100.", "HSE06 in our DFT code: both charges' relaxations, the points of both curves, and the searches for lower electronic states (160 atoms): 318 s on one H100.", "HSE06 relaxation of the perfect supercell, and band edges in the primitive cell, in our DFT code (160 atoms): 14 s on one H200.", "HSE06 electron–phonon couplings with the band edges in our DFT code (160 atoms): 101 s on one H100.", "DD-r²SCAN in our DFT code: both charges' relaxations, the points of both curves, and the searches for lower electronic states (160 atoms): 589 s on one H100.", "DD-r²SCAN relaxation of the perfect supercell, and band edges in the primitive cell, in our DFT code (160 atoms): 20 s on one H200.", "HISS in our DFT code: both charges' relaxations, the points of both curves, and the searches for lower electronic states (160 atoms): 389 s on one H100.", "HISS relaxation of the perfect supercell, and band edges in the primitive cell, in our DFT code (160 atoms): 35 s on one H200.", "r²SCAN in our DFT code: both charges' relaxations, the points of both curves, and the searches for lower electronic states (160 atoms): 2,880 s on 32 vCPUs (Intel Xeon 6975P-C).", "r²SCAN relaxation of the perfect supercell, and band edges in the primitive cell, in our DFT code (160 atoms): 13 s on 32 vCPUs (AMD EPYC)."]}